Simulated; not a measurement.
{"formula": "B6C", "space_group": "R-3m", "property": "optical response and colour of a metal", "method": {"name": "r²SCAN", "program": "dft", "known_error": "In our tests on 21 metals, its reflectance near 633 nm missed the measured one by 4 percentage points in the median, but by 19 to 28 in copper, TiN and AuAl₂, and in an earlier test by 38 in VN."}, "notes": ["The spectrum is that of independent particles, without local fields or spin–orbit coupling. The free electrons' damping isn't calculated, but taken as 0.1 eV. The transitions between bands are smeared by 0.1 eV, and their lifetimes, which would smooth peaks and dips, are left out.", "A reflectance is a flat surface's at normal incidence, and the colour is that of its mirror reflection in daylight. They and ε are means over polarisations. The film is free-standing and has that mean ε, and the sunlight is AM1.5G. The sphere is far smaller than the wavelength, and a value for a range is a mean over photon energy. The dip is the lowest clear local minimum from 390 to 750 nm, and its place is only rough.", "The lowest plasmon is taken as the first energy at which ε₁ rises through zero with an ε₂ under 2, or under 5 if that zero is sharp."], "values": {"unscreened_plasma_energy_of_free_electrons_eV": 1.5, "least_unscreened_plasma_energy_over_polarisations_eV": 1.32, "polarisation_of_plasmon_and_onset": "across c", "lowest_plasmon_eV": null, "interband_onset_eV": null, "reflectance_percent": {"450 nm": 36, "550 nm": 38, "633 nm": 30, "650 nm": 30}, "permittivity_at_633_nm": {"ε1": 9.9, "ε2": 5.4}, "dip_in_reflectance": {"wavelength_nm": 650, "reflectance_percent": 30}, "interband_ε2": {"0.5 eV": 3.0, "0.75 eV": 2.0, "1 eV": 2.0, "1.25 eV": 2.7, "1.5 eV": 5.2, "2 eV": 5.3, "3 eV": 10, "5 eV": 2.0}, "colour_CIELAB": {"L*": 67, "a*": -7, "b*": 0, "C*": 7}, "sunlight_absorbed_by_an_opaque_piece_percent": 67, "daylight_through_a_10_nm_film_percent": 39, "width_of_hyperbolic_range_eV": 0.0, "absorption_of_a_small_sphere_in_water_um2_per_um3": {"400 to 700 nm": 10, "700 to 1350 nm": 2.4}, "mean_interband_ε2_from_800_to_2500_nm": 2.7}, "structure": {"cell": {"a": 5.541, "c": 12.218}, "sites": [["B", "18h", 0.1125, 0.8875, 0.3886], ["B", "18h", 0.1601, 0.8399, 0.1409], ["C", "6c", 0, 0, 0.1307]], "relaxed_in": "r²SCAN", "starting_structure": "a calculated one from the Open Quantum Materials Database"}, "ground_state": {"method": "r²SCAN", "program": "dft", "energy_above_hull_meV_per_atom": 54, "magnetic_order": "none"}, "notes_on_the_results": {"notes": ["The free electrons' plasma energy is 1.50 eV (1.6 across c and 1.3 along c). The plasmon is given for light polarised across c, where the crystal conducts best. That polarisation's ε₁ first rises through zero at 0.45 eV, but with an ε₂ of 6.3 that is too damped to count as a plasmon. That polarisation has no plasmon up to 21 eV.", "Up to 8 eV, the mean ε₂ of the transitions between bands has local peaks of 11 at 1.7 eV, 13 at 2.4 eV and 8.2 at 6.8 eV. For light polarised across c, the ε₂ of the transitions between bands is already over 1 at 0.3 eV, the lowest energy that is looked at, so no onset is given.", "At 633 nm, depending on the polarisation, it reflects 33% across c and 25% along c, a contrast of 8 points.", "Between 0.5 and 5 eV, a small sphere of it in water absorbs with its most prominent peak at 4.05 eV, where its cross-section for each volume is 58 μm² per μm³ and ε is −1.3 + 4.1i for the polarisation that absorbs most. The sphere's plasmon needs ε₁ near −3.5 and a small ε₂.", "From 3.41 eV to 4.35 eV, ε₁ is negative for one polarisation and positive for another. But to count as hyperbolic it has to be larger in size than ε₂ in both, and no such range is 0.05 eV wide. Within that stretch it comes nearest at 3.92 eV, where ε is −1.9 + 5.3i across c and 5.7 + 2.1i along c."]}, "run_times": {"this_property": ["r²SCAN single point with independent-particle optics (14 atoms, 676 k-points, 41 empty bands): 11 min on 4 vCPUs (AMD EPYC)."]}}